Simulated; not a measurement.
{"formula": "Ce4TiO4Se4", "space_group": "C2/m", "property": "Bader charges", "method": {"name": "r²SCAN, with Bader's analysis of the density", "program": "our DFT code", "known_error": "In our tests on over 100 crystals, our DFT code's and VASP's mean charges of an element differed by 0.01 e in the median, and by about 0.3 e at most, in perchlorates, where our DFT code's match a calculation with all the electrons."}, "notes": ["Sites are numbered by element in the order of the structure's list, and are given only where an element's atoms differ by 0.05 e or more.", "A Bader charge is not an oxidation state: in a salt it's usually smaller, and in an alloy it also counts how the atoms share the space.", "Our own script averages the atoms' charges, and gives any maximum of the density on a bond between two like atoms of a non-metal or metalloid to those atoms.", "Electrons between the atoms, as in an electride, count as an atom's unless the density has a maximum there.", "The remaining notes are on the crystal's structure and ground state.", "r²SCAN leaves the 4f electron of trivalent Ce at the Fermi level, which can make an insulator a metal. A partly filled 4f shell has several states in r²SCAN, and a calculation can end in one that is up to 0.1 eV per atom above the lowest.", "r²SCAN can give a metal moments that are too large, or that the real one lacks, and can choose the wrong order."], "caution": "The crystal's structure or ground state is in some doubt; see the notes after the results.", "structure": {"cell": {"a": 16.34, "b": 3.872, "c": 9.854, "beta": 118.34}, "sites": [["Ce", "4i", 0.2225, 0, 0.3197], ["Ce", "4i", 0.4763, 0, 0.6718], ["Ti", "2a", 0, 0, 0], ["O", "4i", 0.0502, 0, 0.2199], ["O", "4i", 0.3173, 0, 0.5906], ["Se", "4i", 0.1167, 0, 0.6286], ["Se", "4i", 0.381, 0, 0.9796]], "relaxed_in": "r²SCAN", "starting_structure": "a calculated one, made by putting other elements into a structure from the Materials Project or the Crystallography Open Database and relaxing it with the learned potential PET-OMat"}, "values": {"mean_charges_e": {"Ce": 2.03, "Ti": 1.89, "O": -1.31, "Se": -1.2}, "charges_of_unlike_sites_e": {"Ce1": 2.06, "Ce2": 2.0, "Se1": -1.25, "Se2": -1.14}, "mean_basin_volumes_Å3": {"Ce": 18.8, "Ti": 9.2, "O": 12.4, "Se": 35.2}}, "ground_state": {"method": "r²SCAN", "program": "our DFT code", "energy_above_hull_meV_per_atom": 0, "magnetic_order": "ferromagnetic", "kind_of_order_is_decided_in_this_method": false}, "notes_on_the_results": {"notes": ["The remaining notes are on the crystal's structure and ground state.", "The magnetic order is undecided, since the lowest states are too close to rank with confidence."]}, "run_times": {"this_property": ["Our DFT code, r²SCAN single point with Bader charges (13 atoms, 480 k-points, spin-polarised): 36 min on 16 vCPUs (Intel Xeon)."]}}